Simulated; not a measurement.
{"formula": "KN3", "space_group": "I4/mcm", "property": "orbital make-up of the electronic states", "method": {"name": "r²SCAN, with Löwdin's projections of the states", "program": "our DFT code", "known_error": "In our tests on 61 crystals, our DFT code and VASP agreed within 0.05 eV on a centre and 1 point on a share nine times in ten, but another choice of orbitals often changes a share by 10 to 60% of itself, and typically moves a centre by 0.1 eV, or by 0.3 for an early metal's d and 0.7 for a metal's p."}, "notes": ["Our DFT code projects the states on free atoms' orbitals, made orthogonal by Löwdin's method, and our own script averages over energy, so counts and shares are approximate.", "A shell's centre is the mean energy of the middle 80% of its filled states, over all its element's atoms, and its marks are the means around their 10% and 90% points. Its count includes its share of the bonds, so a formally empty shell has one too.", "What a shell has below the lowest energy that is counted, as in the 2s bands of N, O and F, is left out, so its count can be short.", "Energies are from the valence-band top, and states are counted down to −12 eV, or −17 for K 3p. A shell may have gaps between its marks, so its centre is a mean and needn't be a level. Weight in a distant band can pull a mark far out, and the centre too.", "The shares of the highest filled and the lowest empty state are means over any states that are degenerate with them. Those within 0.3 eV can differ, since a flatter band nearby can outweigh that state.", "The rest of the states lies in shells that aren't named, such as most elements' outer s, or in no orbital, as between the atoms. Most metals' empty p shells aren't projected on, so their neighbours' counts and shares take in part of that weight.", "The remaining notes are on the crystal's structure and ground state.", "r²SCAN makes azides too stable beside N₂. So an azide can seem stable though the real one would release energy by giving off N₂.", "The gap in r²SCAN is typically 20 to 30% too narrow, by our tests."], "structure": {"cell": {"a": 6.101, "c": 7.018}, "sites": [["K", "4a", 0, 0, 0.25], ["N", "4d", 0, 0.5, 0], ["N", "8h", 0.1363, 0.6363, 0]], "relaxed_in": "r²SCAN", "starting_structure": "a measured one from the Crystallography Open Database"}, "values": {"filled_shells": {"K 3p": {"electrons_per_atom": 6.0, "centre_eV": -12.35, "lower_mark_eV": -12.5, "upper_mark_eV": -12.2}, "N 2p": {"electrons_per_atom": 3.3, "centre_eV": -4.07, "lower_mark_eV": -7.0, "upper_mark_eV": -0.4}}, "shares_within_0.3_eV_of_the_valence_band_top_percent": {"N 2p": 98, "the rest": 2}, "shares_within_0.3_eV_of_the_conduction_band_bottom_percent": {"N 2p": 69, "the rest": 31}, "shares_of_the_highest_filled_state_percent": {"N 2p": 99, "the rest": 1}, "shares_of_the_lowest_empty_state_percent": {"N 2p": 65, "the rest": 35}}, "ground_state": {"method": "r²SCAN", "program": "our DFT code", "energy_above_hull_meV_per_atom": 0, "magnetic_order": "none"}, "notes_on_the_results": {"notes": ["The highest energy at which K 3p holds most of the states is −12.09 eV, and the next band begins 4.85 eV above that."]}, "run_times": {"this_property": ["Our DFT code, r²SCAN single point with density of states (8 atoms, 6×6×6 k-mesh, 13×13×13 k-mesh for the density of states): 6 s on 16 vCPUs (AMD EPYC)."]}}